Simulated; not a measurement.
{"formula": "Sn", "space_group": "I4/m", "property": "Mössbauer parameters", "of": {"nucleus": "119Sn"}, "method": {"name": "r²SCAN", "program": "dft", "known_error": "In our tests its isomer shifts missed 27 measured ones by 0.12 mm/s on average, and its splittings were typically a quarter off, and too large for tin(II)."}, "notes": ["The parameters are for atoms at rest. Velocities are for the γ ray of 23.87 keV. The splitting has the sign of eQVzz, for the excited level's tabulated quadrupole moment Q of −132 mb (Stone, IAEA, INDC(NDS)-0833, 2021). A site's number counts its element's sites in the structure's order.", "The isomer shift is against CaSnO₃ or SnO₂, from the density at the nucleus by a straight line that is fitted to the measured shifts of 27 sites. How well it ranks similar crystals hasn't been tested.", "Spin–orbit coupling is left out, which can move the gradients at and beside Sn. In our tests it moved some heavy elements' by next to nothing, and Bi's in Bi₂Se₃ by over half.", "The remaining notes are on the crystal's structure and ground state.", "r²SCAN puts grey tin, the reference for Sn, about 0.1 eV per atom too far below white tin, the metal (against the real difference in Mehl et al., arXiv:2010.07168). So a metal's formation energy can be about 0.1 eV too high for each Sn atom, as our fit to measured intermetallics also finds, with a wide scatter. That changes its energy above the hull only where elemental Sn is a competing phase."], "caution": "The crystal's structure or ground state is in some doubt; see the notes after the results.", "structure": {"cell": {"a": 11.766, "c": 3.235}, "sites": [["Sn", "8h", 0.1169, 0.3702, 0], ["Sn", "8h", 0.3669, 0.6234, 0]], "relaxed_in": "r²SCAN", "starting_structure": "a calculated one from the Alexandria database"}, "values": {"sites": {"Sn1": {"isomer_shift_mm_per_s": 2.78, "quadrupole_splitting_mm_per_s": 0.49, "Vzz_1e21_V_per_m2": -5.72, "asymmetry": 0.38, "Vzz_axis": "at right angles to c (towards a neighbouring Sn)"}, "Sn2": {"isomer_shift_mm_per_s": 2.5, "quadrupole_splitting_mm_per_s": -0.54, "Vzz_1e21_V_per_m2": 6.13, "asymmetry": 0.66, "Vzz_axis": "along c (towards a neighbouring Sn)"}}, "mean_isomer_shift_mm_per_s": 2.64}, "ground_state": {"method": "r²SCAN", "program": "dft", "energy_above_hull_meV_per_atom": 183, "magnetic_order": "none"}, "notes_on_the_results": {"notes": ["By Löwdin's projections, Sn1's valence shell holds 1.63 s and 2.31 p electrons, of which the p orbital along the axis of Vzz holds 0.82 electrons, and the two across it 0.75 each on average; Sn2's valence shell holds 1.55 s and 2.45 p electrons, of which the p orbital along the axis of Vzz holds 0.79 electrons, and the two across it 0.83 each on average. These counts move charge from anions to cations, so they compare only between sites with like neighbours, and to about 0.03 electron. In our tests an imbalance of under 0.2 electron followed the gradient poorly. In a few test crystals an s electron was worth about +3.6 mm/s of shift, and a p electron −0.4.", "The remaining notes are on the crystal's structure and ground state.", "Another structure of this formula, a measured one (COD 9008568) in space group Fd-3m, lies 183 meV per atom below the crystal."]}, "run_times": {"this_property": ["r²SCAN single point with electric field gradients, 2 runs (8 atoms): 11 s (1,029 k-points) and 32 s (1,715 k-points) on 16 vCPUs (Intel Xeon).", "r²SCAN single point (8 atoms, 375 k-points): 44 s on 4 vCPUs (Intel Xeon).", "Together these used 14 vCPU-minutes."]}}